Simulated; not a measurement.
{"formula": "BaSc(AsO4)2", "space_group": "C2/m", "property": "effective masses", "method": {"name": "r²SCAN without spin–orbit coupling or phonons, as the bare bands' conductivity masses, averaged over each edge's carriers at 300 K", "program": "The DFT code and BoltzTraP2 26.3.1", "known_error": "We have no test on magnets, whose masses depend strongly on the functional."}, "notes": ["A carrier's mass is the harmonic mean over directions.", "The distance to the next band is the least at one k-point, among the states within 0.1 eV of the edge.", "A density-of-states mass is that of one band with both spins which would hold as many carriers.", "The moments are held in their order, which a real crystal may have lost at 300 K. Another order, even of nearly the same energy, can halve or double a heavy mass.", "Values are capped at 50 mₑ. A heavier mass is only rough, and the interpolation's noise can make it far too light.", "Coordinates of k are in the reciprocal axes of the conventional cell.", "The remaining notes are on the crystal's structure and ground state.", "Where the moments lie on non-metals, the gap in r²SCAN can be far narrower than a hybrid functional's.", "r²SCAN can choose the wrong magnetic order, or give one to a crystal that really has none."], "caution": "Some of these results are doubtful; see the notes after them.", "values": {"electron_mass_mₑ": 2.4, "electron_masses_by_direction_mₑ": {"at 2° from [101]": 0.96, "along b": 8.4, "at 18° from [10−1]": 11}, "electron_density_of_states_mass_mₑ": 2.4, "effective_density_of_conduction_states_at_300_K_per_cm3": 9.3e+19, "conduction_bottom_at": "zone-boundary point k = (1, 0, −0.5)", "distance_to_the_next_conduction_band_of_its_spin_eV": 3.79, "distance_to_the_conduction_bottom_of_the_other_spin_eV": 3.33, "hole_mass_mₑ": 2.5, "hole_masses_by_direction_mₑ": {"along a": 1.6, "along b": 1.8, "normal to the ab plane": "over 50"}, "hole_density_of_states_mass_mₑ": 3.4, "effective_density_of_valence_states_at_300_K_per_cm3": 1.6e+20, "valence_top_at": "Γ", "distance_to_the_next_valence_band_of_its_spin_eV": 0.16, "distance_to_the_valence_top_of_the_other_spin_eV": 0.02}, "structure": {"cell": {"a": 9.549, "b": 5.579, "c": 7.271, "beta": 96.62}, "sites": [["Ba", "2a", 0, 0, 0], ["Sc", "2c", 0, 0, 0.5], ["As", "4i", 0.3454, 0, 0.7426], ["O", "4i", 0.169, 0, 0.7116], ["O", "4i", 0.3813, 0, 0.9819], ["O", "8j", 0.0875, 0.2477, 0.3335]], "relaxed_in": "r²SCAN", "starting_structure": "a calculated one from the Alexandria database"}, "ground_state": {"method": "r²SCAN", "program": "dft", "energy_above_hull_meV_per_atom": 98, "magnetic_order": "ferromagnetic", "kind_of_order_is_decided_in_this_method": false}, "notes_on_the_results": {"notes": ["Holes, whose edge lies at Γ: 1.60 mₑ along a, 1.81 along b and 620 normal to the ab plane, with a harmonic mean of 2.54. Their density-of-states mass, that of one band with both spins which would hold as many carriers as all their valleys do, is 3.41 mₑ. At the edge's own wavevector, the next band of its spin lies 0.17 eV lower. Among the states within 0.1 eV of the edge, that vertical distance falls to about 0.16 eV. The other spin's edge lies about 0.02 eV lower.", "The gap of these bands, 1.23 eV, is well under HSE06's, 2.56, so their edges may be other states than the real ones, or have other shapes.", "The remaining notes are on the crystal's structure and ground state.", "The crystal's relaxation began in space group P-3m1 with 12 atoms in the primitive cell, and didn't keep that symmetry.", "The magnetic order is undecided, since the lowest states are too close to rank with confidence.", "The gap depends on the order: in r²SCAN and on the same k-points, another state, with opposed spins and no net moment, has a gap that is 0.08 eV wider."]}, "run_times": {"this_property": ["r²SCAN single point with band energies, 5 runs (12 atoms, 192 k-points, spin-polarised): from 18 s (bands at 86 k-points) to 63 s (bands at 320 k-points) on 16 vCPUs (Intel Xeon), summing to 3.6 min.", "BoltzTraP2, band interpolation and Boltzmann transport (12 atoms, 6 bands, 558 irreducible k-points): 8 s on 4 vCPUs (Intel Xeon).", "Together these used 59 vCPU-minutes."]}}